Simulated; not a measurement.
{"formula": "MgHgSe2", "space_group": "Pna2_1", "property": "electronic permittivity and Born charges", "method": {"name": "HSE06 perturbation theory, with the ions held, on the structure from r²SCAN+rVV10", "program": "dft", "known_error": "In our tests of HSE06 on 19 crystals without moments, the electronic permittivity was typically 2% from the measured one, and at worst 35% too low."}, "notes": ["The indices and the reflectance, at normal incidence, hold well below the gap and above the vibrations, and the polarisability is by Clausius and Mossotti's relation. A single permittivity is a mean over directions, and the single index and the reflectance follow from the mean electronic permittivity. The principal indices are listed lowest first, and the birefringence is their spread.", "Tensors have x along a and y in the plane of a and b, and a Born tensor is that of the atom at its site's listed position, with a row for each direction of the field. An element's sites are numbered in the structure's order.", "The structure's stability wasn't tested in HSE06.", "The values leave out spin–orbit coupling.", "The remaining notes are on the crystal's structure and ground state.", "The gap in r²SCAN+rVV10 is typically 20 to 30% too narrow, by our tests."], "caution": "Some of these results are doubtful; see the notes after them.", "values": {"electronic_permittivity": 6.01, "refractive_index": 2.45, "principal_refractive_indices": [2.44, 2.446, 2.469], "birefringence": 0.028, "reflectance_below_the_gap": 0.177, "electronic_polarisability_Å3_per_formula_unit": 16.4, "electronic_permittivity_tensor": [[5.96, 0, 0], [0, 5.98, 0], [0, 0, 6.09]], "born_charges_e": [{"site": "Mg", "mean": 1.94, "tensor": [[1.87, 0.31, 0.13], [-0.16, 1.96, 0.26], [-0.14, -0.27, 1.98]]}, {"site": "Hg", "mean": 2.56, "tensor": [[2.56, -0.29, -0.12], [0.17, 2.47, -0.26], [0.14, 0.28, 2.64]]}, {"site": "Se1", "mean": -2.27, "tensor": [[-2.33, -0.02, -0.07], [0.13, -2.21, -0.1], [0, -0.07, -2.26]]}, {"site": "Se2", "mean": -2.23, "tensor": [[-2.1, 0.03, 0.04], [-0.17, -2.21, 0.04], [0.02, 0.03, -2.37]]}]}, "structure": {"cell": {"a": 7.405, "b": 8.5, "c": 6.979}, "sites": [["Mg", "4a", 0.084, 0.1243, 0], ["Hg", "4a", 0.0863, 0.6238, 0.0024], ["Se", "4a", 0.0766, 0.119, 0.3673], ["Se", "4a", 0.0884, 0.6323, 0.3841]], "relaxed_in": "r²SCAN+rVV10", "starting_structure": "a calculated one from the Alexandria database"}, "ground_state": {"method": "r²SCAN+rVV10", "program": "dft", "energy_above_hull_meV_per_atom": 37, "magnetic_order": "none"}, "notes_on_the_results": {"notes": ["Those differ slightly, which adds to the error of any difference between the runs, and can by itself fail a check.", "The field's k-mesh was a little too coarse. So HSE06's response is corrected by two thirds of the change that r²SCAN shows from that mesh to a converged one, since HSE06's electronic permittivity changed by about that share in our tests. Uncorrected, the mean electronic permittivity is 5.92.", "Where the gap without exact exchange is narrow or closed, as it is here, HSE06's electronic permittivity can be far off."]}, "run_times": {"this_property": ["HSE06 single point (16 atoms, 24 k-points): 1.8 min on 16 vCPUs (Intel Xeon).", "HSE06 DFPT permittivity and Born charges with their ground state (16 atoms, 24 k-points): 46 min on 32 vCPUs (Intel Xeon).", "r²SCAN DFPT permittivity and Born charges with their ground state (16 atoms, 24 k-points): 3.1 min on 16 vCPUs (Intel Xeon).", "r²SCAN DFPT permittivity and Born charges with their ground state (16 atoms, 54 k-points, 128-point k-mesh for the density and further k-points of its own for the field's response): 5.5 min on 16 vCPUs (Intel Xeon).", "Together these used 27 vCPU-hours."]}}